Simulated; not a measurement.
{"formula": "CoV5O12", "space_group": "P1", "property": "relaxed structure and formation energy", "method": {"name": "r²SCAN+U (U = 2.3 eV on Co and 1 eV on V)", "program": "dft", "known_error": "On oxides and halides with a U in our tests, it missed measured formation enthalpies by 0.03 eV per atom and volumes by 1% on average. Its competing phases and elements may have used any of our builds. Put on one zero, their energies agreed within 0.13 meV per atom in nine of ten, but about one magnetic run in fifty ended in another state."}, "notes": ["A learned potential took the relaxation's first steps, and DFT finished it. No distortion of lower symmetry was looked for, except any that an order of spins or orbitals brings, so the crystal may be unstable against one.", "The hull is built from a list of measured and predicted phases of these elements, in the same method. Most of those were relaxed by a learned potential and then loosely by DFT, which in a few left the potential's cell as it was.", "The energies of the metals with a U, and of O₂, F₂ and Cl₂, each have a shift that is fitted to measured formation enthalpies.", "A label such as V1 counts that element's sites, in the structure's order.", "The formation energy is relative to Co's fitted energy, V's fitted energy and O₂'s fitted energy.", "In our tests on oxides, the gap in r²SCAN with a U missed measured ones by 0.5 eV on average, and was about as often too wide as too narrow.", "r²SCAN+U can choose the wrong magnetic order, or give one to a crystal that really has none.", "With a U, an order of the d orbitals can distort a crystal far more than it really does."], "caution": "Some of these results are doubtful; see the notes after them.", "values": {"formation_energy_eV_per_atom": -2.256, "energy_above_hull_meV_per_atom": 43, "band_gap_eV": 0.33, "gap_is_direct": false, "least_direct_gap_eV": 0.46, "density_g_per_cm3": 3.49, "volume_Å3_per_atom": 13.38, "magnetic_order": "ferromagnetic", "kind_of_order_is_decided_in_this_method": true, "net_moment_μB_per_formula_unit": 6.0, "dimensions_of_bonding": 3, "is_polar": true, "nearest_neighbours_Å": {"V–O": 1.65, "Co–O": 2.02}, "neighbours": {"Co": "6 O at 2.02 to 2.18 Å [CoO₆ octahedron, angles 77 to 100°]", "V1, V2, V4 and V5": "4 O at 1.65 to 1.77 Å [VO₄ tetrahedron, angles 106 to 114°]", "V3": "6 O at 1.99 to 2.10 Å [VO₆ octahedron, angles 80 to 97°]", "O1 and O12": "1 V at 1.65 Å and 1 Co at 2.02 Å (V–O–Co 147 to 149°)", "O2, O5, O8 and O11": "2 V (1 at 1.70 to 1.71 and 1 at 2.08 to 2.10 Å) and 1 Co at 2.11 to 2.18 Å", "O3, O4, O9 and O10": "2 V at 1.76 to 1.77 Å (138 to 141° apart)", "O6 and O7": "2 V (1 at 1.66 and 1 at 1.99 to 2.00 Å) (153 to 154° apart)"}, "shortest_distances_of_other_pairs_Å": {"Co–V": 3.26, "V–V": 3.29}, "lowest_mixture_of_other_formulas": [{"formula": "CoV3O8", "space_group": "Iba2", "share_of_atoms": 0.667, "formation_energy_eV_per_atom": -2.216, "structure_is_from": "the Materials Project"}, {"formula": "VO2", "space_group": "P2_1/c", "share_of_atoms": 0.333, "formation_energy_eV_per_atom": -2.465, "structure_is_from": "our own calculations"}], "energy_above_that_mixture_meV_per_atom": 43}, "structure": {"cell": {"a": 5.761, "b": 6.696, "c": 6.713, "alpha": 83.94, "beta": 74.88, "gamma": 74.65}, "sites": [["Co", "1a", 0, 0, 0], ["V", "1a", 0.0046, 0.8864, 0.5236], ["V", "1a", 0.4861, 0.2945, 0.301], ["V", "1a", 0.4972, 0.1735, 0.8275], ["V", "1a", 0.5096, 0.7012, 0.7016], ["V", "1a", 0.9885, 0.4756, 0.1194], ["O", "1a", 0.0149, 0.0087, 0.2964], ["O", "1a", 0.1165, 0.2787, 0.9525], ["O", "1a", 0.187, 0.4415, 0.2877], ["O", "1a", 0.3048, 0.7456, 0.5363], ["O", "1a", 0.3932, 0.8936, 0.875], ["O", "1a", 0.4733, 0.182, 0.5352], ["O", "1a", 0.5223, 0.4655, 0.8118], ["O", "1a", 0.6001, 0.1234, 0.1072], ["O", "1a", 0.6888, 0.4606, 0.2585], ["O", "1a", 0.8085, 0.7161, 0.5571], ["O", "1a", 0.8801, 0.0504, 0.7229], ["O", "1a", 0.9741, 0.7047, 0.0002]], "relaxed_in": "r²SCAN+U (U = 2.3 eV on Co and 1 eV on V)", "before_relaxation": {"source": "a calculated one from the Alexandria database", "space_group": "C2", "cell": {"a": 10.148, "b": 9.116, "c": 5.854, "beta": 110.45}, "sites": [["Co", "2a", 0, 0, 0], ["V", "2b", 0, 0.1704, 0.5], ["V", "4c", 0.2024, 0.495, 0.4951], ["V", "4c", 0.2034, 0.6786, 0.9982], ["O", "4c", 0.1125, 0.0144, 0.3941], ["O", "4c", 0.1144, 0.1625, 0.8801], ["O", "4c", 0.1347, 0.3206, 0.4706], ["O", "4c", 0.1368, 0.5769, 0.1947], ["O", "4c", 0.1421, 0.6035, 0.6984], ["O", "4c", 0.1499, 0.8545, 0.9911]]}}, "notes_on_the_results": {"notes": ["The crystal's structure is within 0.1 Å of space group C2.", "The crystal's relaxation began in space group C2 with 18 atoms in the primitive cell, and didn't keep that symmetry.", "Through its 6 O, Co shares edges with 2 V, and corners with 6 V. Through their 4 O, V1 and V5 each share corners with 2 Co and 3 V (V–O–V 123 to 141°). Through their 4 O, V2 and V4 each share corners with 1 Co and 4 V (V–O–V 123 to 154°). Through its 6 O, V3 shares edges with 2 Co, and corners with 6 V (V–O–V 123 to 154°).", "No other structure of this formula was found to lie lower.", "Occupations of the d shells' natural orbitals, out of 1 for each spin, with U = 2.3 eV on Co and 1 eV on V: Co, majority 1.00, 0.99 × 2, 0.98 × 2 and minority 0.99, 0.98, 0.12, 0.10, 0.04; V3, majority 0.90, 0.83, 0.78, 0.20, 0.18 and minority 0.17, 0.15, 0.06, 0.05 × 2; V2, majority 0.41, 0.39, 0.37, 0.32, 0.29 and minority 0.33 × 2, 0.29, 0.25, 0.24; V4, majority 0.42, 0.40, 0.37, 0.32, 0.30 and minority 0.33, 0.32, 0.29, 0.25, 0.23. Other sites are left out.", "The electrons with a U may settle in several states, and this is the lowest that a search found in this cell. The orbitals with a U have less symmetry than the starting structure, and the atoms were free to follow.", "The band gap is indirect, from Γ to a point near k = (0.44, 0.25, 0.24). Both edges of the gap belong to the majority spin. The least direct gap within one spin lies at a point near k = (0.34, 0.1, 0.09). Here k is in the reciprocal axes of the conventional cell."]}, "run_times": {"relaxation_and_ground_state": ["The learned potential PET-OMat, first guess at the structure, which DFT may not use (18 atoms): 9 s on 4 vCPUs (AMD EPYC).", "r²SCAN+U single point, 6 runs (18 atoms, 36 k-points, spin-polarised): 33 to 52 s each on 4 vCPUs (AMD EPYC), summing to 4.1 min.", "r²SCAN+U single point, 31 runs: from 9 s (18 atoms, 36 k-points, spin-polarised, light settings) to 87 s (36 atoms, 108 k-points, spin-polarised) on 16 vCPUs (AMD EPYC), summing to 15 min.", "r²SCAN+U search for the lowest filling of the orbitals, 3 runs (18 atoms, 12 k-points, spin-polarised, light settings): 47 s to 6.6 min each on 4 vCPUs (AMD EPYC), summing to 12 min.", "r²SCAN+U relaxation, 10 runs: from 17 s (18 atoms, 80 k-points, spin-polarised, 2 steps) to 2.1 min (18 atoms, 80 k-points, spin-polarised, 6 steps) on 16 vCPUs (AMD EPYC), summing to 12 min.", "r²SCAN+U single point with band energies, 3 runs (18 atoms, 216 k-points, spin-polarised): from 50 s (bands at 53 k-points) to 84 s (bands at 295 k-points) on 16 vCPUs (AMD EPYC), summing to 3.1 min.", "Together these used 9.2 vCPU-hours."]}}